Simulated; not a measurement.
{"formula": "EuMnO3", "space_group": "Pnma", "property": "relaxed structure and ground state", "method": {"name": "r²SCAN+D3", "program": "dft", "in_general": "The crystal is relaxed with density functional theory in a plane-wave PAW code, using r²SCAN+D3, with spin. That is r²SCAN, a meta-GGA functional, with the D3(BJ) correction for dispersion forces. DFT starts from a learned potential's guess (PET-MAD or PET-OMat) where that lies near the starting structure, and from the starting structure too where the guess goes far. A few collinear magnetic orders are tried wherever a moment survives, and the relaxation keeps the starting symmetry unless such an order lowers it. All this is at 0 K, for perfectly ordered crystals, without zero-point energy, spin–orbit coupling or a Hubbard U. D3 adds an attraction between pairs of atoms, whose strength goes by their elements and their numbers of neighbours. It is used with Becke–Johnson damping and without its three-body term. D4 has one, but its pair terms differ too, since they depend on charges and have other fitted numbers. In the binding between layers, chains or molecules, that difference outweighed the triples in about half of 38 crystals that we compared. For some elements the pairs' strength can change abruptly with the number of neighbours, which put steps of up to 75 meV per atom in the energies of their measured crystals as we scaled the cells. Such steps turned up with Cr, Mn, Fe, Co, Ni, Ge, Mo, Tc, Ru, Pd, In, Sn, W, Re, Tl and Pb, though seldom with some of them.", "caveats": ["r²SCAN puts Eu's filled 4f levels too high, which narrows the gap of a compound of divalent Eu or closes it, and its volume can be 5% too small. It also binds trivalent Eu too weakly, by about 0.6 eV for each Eu atom beyond its usual error, in our test against measurement.", "In our tests, without D3, r²SCAN made most magnetic metals' net moments too large, a few by over half. A weak moment can be several times too large, and even a large one may not be real.", "The ground state's runs didn't search the filling of the open d or f shell, so a state of lower energy, perhaps with a gap, may have been missed."]}, "notes": ["r²SCAN puts Eu's filled 4f levels too high, which narrows the gap of a compound of divalent Eu or closes it, and its volume can be 5% too small. It also binds trivalent Eu too weakly, by about 0.6 eV for each Eu atom beyond its usual error, in our test against measurement.", "In our tests, without D3, r²SCAN made most magnetic metals' net moments too large, a few by over half. A weak moment can be several times too large, and even a large one may not be real.", "The dispersion term of r²SCAN+D3 can change abruptly with an atom's number of neighbours. As we scaled measured crystals' cells, this put steps of up to 75 meV per atom in the energies of some with Mn. We didn't check this crystal or its elements' references for such a step. One could make its cell and energy wrong."], "caution": "Some of these results are doubtful; see the notes after them.", "values": {"volume_Å3_per_atom": 11.15, "density_g_per_cm3": 7.59, "formation_energy_eV_per_atom": -2.808, "band_gap_eV": 0.0, "magnetic_order": "ferrimagnetic", "net_spin_moment_μB_per_formula_unit": 2.85, "largest_atomic_spin_moment_μB": 6.27}, "structure": {"cell": {"a": 5.401, "b": 7.66, "c": 5.389}, "sites": [["Eu", "4c", 0.0305, 0.25, 0.4955], ["Mn", "4a", 0, 0, 0], ["O", "4c", 0.4905, 0.25, 0.5618], ["O", "8d", 0.2142, 0.5321, 0.7146]], "relaxed_in": "r²SCAN+D3", "starting_structure": "a measured one from the Crystallography Open Database", "before_relaxation": {"space_group": "Pnma", "cell": {"a": 5.866, "b": 7.448, "c": 5.34}, "sites": [["Eu", "4c", 0.0759, 0.25, 0.4841], ["Mn", "4a", 0, 0, 0], ["O", "4c", 0.47, 0.25, 0.6], ["O", "8d", 0.1746, 0.5487, 0.7065]]}}, "measured": ["Measured at an unlisted temperature: a = 5.866 Å, b = 7.448 Å and c = 5.340 Å (Mori et al., Materials Letters 54, 238, 2002; COD 1531803). The relaxed volume is 4.4% smaller. In the measured cell, the relaxed fractional coordinates put every atom within 0.28 Å of its measured place. One Eu atom's 8 nearest O in the measured crystal lie at a mean of 2.46 Å, and in the relaxed one the same atoms lie at a mean of 2.54 Å. Either the calculation or the measurement may be at fault, since published coordinates are often much less sure than the cell."], "notes_on_the_results": {"notes": ["Relaxed EuMnO₃: space group Pnma, 20 atoms in the primitive cell, 11.15 Å³ per atom, 7.59 g/cm³", "Neighbours: Eu has 10 O at 2.40 to 3.01 Å [2 more O at 3.17 Å]. Mn has 6 O at 1.94 Å [MnO₆ octahedron]. O1 has 2 Mn at 1.94 Å (160° apart) and 4 Eu (2 at 2.40 to 2.51 and 2 at 2.94 to 3.01 Å). O2 has 2 Mn at 1.94 Å (158° apart) and 3 Eu (1 at 2.41, 1 at 2.64 and 1 at 2.66 Å). The shortest Eu–Mn distance is 3.18 Å, Eu–Eu 3.78 Å and Mn–Mn 3.82 Å.", "DFT ends in this structure both from the starting structure and from a learned potential's guess.", "Formation energy: −2.808 eV per atom, from distorted bcc Eu (space group Cmme, antiferromagnetic in r²SCAN+D3), antiferromagnetic δ-Mn (space group Im-3m, not its usual form) and O₂ molecules.", "A moment of about 6 μB marks Eu as trivalent, or nearly so. The real trivalent ion has no moment in its ground state, since its orbital moment, which is left out here, cancels its spin. r²SCAN+D3 also puts its one empty majority-spin 4f level at or just above the Fermi level, which closes any real gap or makes it far too narrow.", "Magnetism: ferrimagnetic, with a net moment of 2.85 μB per formula unit (μ₀M = 0.596 T). Spins are opposed in all of the Eu–Mn pairs at 3.18 Å and in all at 3.29 Å. The pairs of Mn spins that O bridges at over 140° are Mn–O–Mn at 3.82 Å (158 to 160°). The moments within atomic spheres, whose radii are about 0.4 of each atom's shortest bond and so grow with it, are Eu 6.27, Mn −3.03, O1 −0.06, O2 −0.06 μB.", "This is the lowest state found from 43 collinear starts. On the structure relaxed from parallel spins, rougher runs with fewer k-points give the states these energies in meV per Eu or Mn atom, by the share of pairs that are opposed: this order (none of Mn–Mn at 3.82 Å, none of Eu–Eu at 3.78 Å, none at 3.85 Å and all of Eu–Mn at 3.18 Å), −5.4; none of Mn–Mn at 3.82 Å, half of Eu–Eu at 3.78 Å, half at 3.85 Å and 3/4 of Eu–Mn at 3.18 Å, −2.4; none of Mn–Mn at 3.82 Å, all of Eu–Eu at 3.78 Å, all at 3.85 Å and half of Eu–Mn at 3.18 Å, −0.9; parallel, 0; all of Mn–Mn at 3.82 Å, none of Eu–Eu at 3.78 Å, none at 3.85 Å and half of Eu–Mn at 3.18 Å, +106. With the full k-points, and relaxed only where that promised a gain, this state lies 5.2 meV per Eu or Mn atom below parallel spins. Relaxing this order promised next to no gain, so its structure is the one to which the parallel start relaxed. The list leaves out further states, from −0.6 up.", "Band gap (r²SCAN+D3): none, so it is a metal. The density of states at the Fermi level, averaged over about 0.1 eV, is 1.10 per eV per atom. Its spin polarisation is 77%, in favour of the majority spin. It isn't a half-metal: the majority spin has a gap of 0.29 eV, but the Fermi level lies 0.06 eV above it."], "on_the_method": {"caveats": ["A moment of about 6 μB marks Eu as trivalent, or nearly so. The real trivalent ion has no moment in its ground state, since its orbital moment, which is left out here, cancels its spin. r²SCAN+D3 also puts its one empty majority-spin 4f level at or just above the Fermi level, which closes any real gap or makes it far too narrow."]}}, "run_times": {"this_calculation": ["r²SCAN+D3 single point, 10 runs (20 atoms, spin-polarised): from 21 s to 71 s (both of those: 90 k-points, light settings) on 4 vCPUs, summing to 6.9 min.", "r²SCAN+D3 single point, 35 runs (spin-polarised): from 6 s (20 atoms, 90 k-points, light settings) to 1.9 min (20 atoms, 392 k-points) on 16 vCPUs (AMD EPYC), summing to 15 min.", "r²SCAN+D3 relaxation, 10 runs (20 atoms, spin-polarised): from 20 s (200 k-points, 6 steps) to 2.3 min (392 k-points, 4 steps) on 16 vCPUs, summing to 13 min.", "r²SCAN+D3 single point, 8 runs (20 atoms, 90 k-points, spin-polarised, light settings): 1.8 to 9.4 min each on 16 vCPUs (AMD EPYC), summing to 41 min.", "r²SCAN+D3 single point with band energies, 2 runs (20 atoms, 392 k-points, spin-polarised): 23 s (bands at 22 k-points) and 48 s (bands at 172 k-points) on 16 vCPUs (AMD EPYC).", "s-dftd3, D3 dispersion energies at several volumes (20 atoms): 2 s on 4 vCPUs (AMD EPYC).", "Together these used 19 vCPU-hours."]}}